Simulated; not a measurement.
{"formula": "PbVF5", "space_group": "I4/m", "property": "orbital make-up of the electronic states", "method": {"name": "r²SCAN+U (U = 1 eV on V), with Löwdin's projections of the states", "program": "our DFT code", "known_error": "In our tests on eleven compounds of Cr to Ni, VASP's U, which acts on other orbitals than our DFT code's, gave the d states 1 to 9 points more of the valence edge, in one made the lowest empty state another band's, and moved the d states' centre up by up to 0.4 eV and the anion's p down by up to 0.6 in the five where those were compared, while another choice of orbitals often changes a share by 10 to 60% of itself."}, "notes": ["Our DFT code projects the states on free atoms' orbitals, made orthogonal by Löwdin's method, and our own script averages over energy, so counts and shares are approximate.", "A shell's centre is the mean energy of the middle 80% of its filled states, over all its element's atoms, and its marks are the means around their 10% and 90% points. Its count includes its share of the bonds, so a formally empty shell has one too.", "What a shell has below the lowest energy that is counted, as in the 2s bands of N, O and F, is left out, so its count can be short.", "Energies are from the valence-band top, and states are counted down to −12 eV, or −17 for Pb 6s. A shell may have gaps between its marks, so its centre is a mean and needn't be a level. Weight in a distant band can pull a mark far out, and the centre too.", "The U lowers the filled states of the shell that it acts on and raises the empty ones, so these figures depend on its size.", "The shares of the highest filled and the lowest empty state are means over any states that are degenerate with them. Those within 0.3 eV can differ, since a flatter band nearby can outweigh that state.", "The rest of the states lies in shells that aren't named, such as most elements' outer s, or in no orbital, as between the atoms. Most metals' empty p shells aren't projected on, so their neighbours' counts and shares take in part of that weight.", "These states are calculated without spin–orbit coupling, which would split Pb 6p.", "The remaining notes are on the crystal's structure and ground state.", "In our tests on five chlorides and bromides, the gap in r²SCAN with a U was up to 1.5 eV too narrow. We have tested no fluoride, whose gap may be several eV too narrow.", "r²SCAN+U can choose the wrong magnetic order, or give one to a crystal that really has none."], "caution": "The crystal's structure or ground state is in some doubt; see the notes after the results.", "structure": {"cell": {"a": 14.566, "c": 7.528}, "sites": [["Pb", "8h", 0.0495, 0.2228, 0], ["Pb", "8h", 0.2616, 0.4179, 0], ["V", "4c", 0, 0.5, 0], ["V", "4e", 0, 0, 0.2515], ["V", "8h", 0.1847, 0.6643, 0], ["F", "2a", 0, 0, 0], ["F", "2b", 0, 0, 0.5], ["F", "4d", 0, 0.5, 0.25], ["F", "8h", 0.0611, 0.3828, 0], ["F", "8h", 0.1288, 0.5401, 0], ["F", "8h", 0.2186, 0.2581, 0], ["F", "16i", 0.0411, 0.8752, 0.2459], ["F", "16i", 0.0961, 0.7059, 0.1751], ["F", "16i", 0.1164, 0.2349, 0.3234]], "relaxed_in": "r²SCAN+U (U = 1 eV on V)", "starting_structure": "a calculated one from the Materials Cloud three-dimensional crystals database, as copied in the data set Massive Atomic Diversity"}, "values": {"filled_shells": {"Pb 6s": {"electrons_per_atom": 1.9, "centre_eV": -6.72, "lower_mark_eV": -8.7, "upper_mark_eV": -3.0}, "Pb 6p": {"electrons_per_atom": 0.6, "centre_eV": -5.65, "lower_mark_eV": -6.6, "upper_mark_eV": -3.8}, "V 3d": {"electrons_per_atom": 2.9, "centre_eV": -2.62, "lower_mark_eV": -6.7, "upper_mark_eV": -0.1}, "F 2p": {"electrons_per_atom": 5.6, "centre_eV": -5.03, "lower_mark_eV": -6.8, "upper_mark_eV": -3.7}}, "shares_within_0.3_eV_of_the_valence_band_top_percent": {"V 3d": 81, "F 2p": 17, "Pb 6p": 1, "the rest": 1}, "shares_within_0.3_eV_of_the_conduction_band_bottom_percent": {"V 3d": 86, "F 2p": 12, "the rest": 2}, "shares_of_the_highest_filled_state_percent": {"V 3d": 81, "F 2p": 17, "Pb 6p": 1, "the rest": 1}, "shares_of_the_lowest_empty_state_percent": {"V 3d": 87, "F 2p": 11, "the rest": 1}, "other_spins_edge_below_the_valence_band_top_eV": 0.0, "other_spins_edge_above_the_conduction_band_bottom_eV": 0.64, "top_and_bottom_have_opposite_spins": true}, "ground_state": {"method": "r²SCAN+U", "program": "our DFT code", "energy_above_hull_meV_per_atom": 17, "magnetic_order": "ferrimagnetic", "kind_of_order_is_decided_in_this_method": false}, "notes_on_the_results": {"notes": ["The remaining notes are on the crystal's structure and ground state.", "The magnetic order is undecided, since the lowest states are too close to rank with confidence.", "The electrons with a U may settle in several states, and this is the lowest that a search found in this cell."]}, "run_times": {"this_property": ["Our DFT code, r²SCAN+U single point with density of states (56 atoms, 4×4×4 k-mesh, 9×9×9 k-mesh for the density of states, spin-polarised): 21 min on 16 vCPUs (AMD EPYC)."]}}